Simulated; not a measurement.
{"formula": "Rb2Te3", "space_group": "Pnma", "property": "point defect", "of": {"defect": "Te vacancy", "site": ["Te", "4c", 0.2413, 0.25, 0.7822]}, "method": {"name": "HSE06 supercell at one k-point, with the atoms held where r²SCAN+rVV10 left them after a search in PBEsol, and corrected for its size", "program": "VASP 6.6.1, with our DFT code for the band gap and the permittivities, and pydefect 0.10.1 for the correction", "known_error": "Seven anion vacancies' levels were 0.5 eV from measured ones on average."}, "notes": ["Charges from +2 to −2 were calculated, in a supercell of 60 atoms whose images lie 10.6 Å apart. There, at one mean-value k-point, away from Γ, VASP relaxed 17 defect structures with PBEsol, and then, with r²SCAN+rVV10, the best at each charge that the defect held. A relaxation stops, often at its first step in the second functional, once it is predicted to gain under 4 meV more in the first or 8 meV in the second, and that gain is counted. One that runs out of steps may have up to 50 meV left. The size correction (after Kumagai and Oba) uses a static permittivity of 5.3 to 17.6 by axis. Of three sites it is on the one that is lowest at a charge of 0, by 0.08 and 0.27 eV in PBEsol. Its other charges were started only there, and on another site its levels may differ.", "VASP then ran HSE06 on three of the defect's structures and on the perfect cell, with the atoms held. Those are the states that were stable in r²SCAN or might become so, and the hybrid hasn't tested any other charge. The valence-band top is the perfect cell's highest level, moved by r²SCAN's step from its k-point to the true top, and the gap of 1.4 eV is HSE06's by our DFT code. These values leave out spin–orbit coupling, which hardly changes the ground state's gap.", "The remaining notes are on the crystal's structure and ground state.", "Without spin–orbit coupling, a narrow gap in r²SCAN+rVV10 of a compound of Sb, Te, Hg or Tl can be too wide as well as too narrow."], "caution": "Some of these results are doubtful; see the notes after them.", "values": {"host_band_gap_eV": 1.39, "stable_charges": [0, -2], "transition_levels": [{"charges": "0/-2", "above_valence_band_eV": 1.1, "below_conduction_band_eV": 0.29}]}, "structure": {"cell": {"a": 16.203, "b": 10.618, "c": 4.646}, "sites": [["Rb", "8d", 0.1234, 0.0314, 0.2188], ["Te", "4c", 0.0139, 0.25, 0.7024], ["Te", "4c", 0.2413, 0.25, 0.7822], ["Te", "4c", 0.376, 0.25, 0.1744]], "relaxed_in": "r²SCAN+rVV10", "starting_structure": "a measured one from the Crystallography Open Database"}, "ground_state": {"method": "r²SCAN+rVV10", "program": "our DFT code", "energy_above_hull_meV_per_atom": 0, "magnetic_order": "none"}, "notes_on_the_results": {"notes": ["As the Fermi level rises through the gap, the defect's charge goes from 0 to −2. (0/−2) lies 1.10 eV above the valence-band top and 0.29 eV below the conduction-band bottom. It takes more than one electron at once (negative U), and there the charge −1 lies 0.19 eV higher. No positive state was found to be stable in the gap.", "Counting from the valence-band top, the study from r²SCAN+rVV10's energies, in the same gap, has (0/−2) at 0.97 eV.", "At a charge of 0, its nearest Te (at first 2.84 Å away) moves about 0.2 Å inwards. At a charge of −2, one Te atom nearby moves 3.0 Å, into the empty site (so that the vacancy is then on that atom's site), and then has 1 Te at 3.02 Å and 4 Rb at 3.62 to 3.67 Å.", "That near the conduction-band bottom, and at so high a charge, (0/−2) may not lie in the gap at all, given the error of the correction for the cell's size.", "At a charge of −2 the vacancy has moved from the site that is named to a neighbouring one, which may be of another kind. Only the nearest neighbours are listed, so longer bonds may be left out."]}, "run_times": {"this_property": ["Our DFT code, r²SCAN single point, 2 runs (20 atoms): 14 s (16 k-points) and 23 s (48 k-points) on 4 vCPUs.", "Our DFT code, r²SCAN single point with band energies, 4 runs (20 atoms, 36 k-points): from 42 s (bands at 4 k-points) to 93 s (bands at 19 k-points) on 4 vCPUs, summing to 5.1 min.", "Our DFT code, HSE06 single point with band energies (20 atoms, 10 k-points, bands at 4 k-points): 2.5 min on 32 vCPUs (Intel Xeon).", "Our DFT code, r²SCAN single point with band energies (20 atoms, 30 k-points, bands at 4 k-points): 60 s on 4 vCPUs (Intel Xeon).", "Our DFT code, r²SCAN DFPT Γ-point phonons, permittivity and Born charges with their ground state (20 atoms, 36 k-points, 108-point k-mesh for the density and further k-points of its own for the field's response): 11 min on 16 vCPUs (Intel Xeon).", "pydefect, finite-size charge corrections, 15 runs: 2 to 4 s each on 4 vCPUs (AMD EPYC), summing to 44 s.", "Its runs, timed or not, include those on the perfect crystal, and the semilocal search for the defect's structures."]}}